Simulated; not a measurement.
{"formula": "K2UTiN4", "space_group": "P2/m", "property": "Bader charges", "method": {"name": "r²SCAN, with Bader's analysis of the density", "program": "our DFT code", "known_error": "In our tests on over 100 crystals, our DFT code's and VASP's mean charges of an element differed by 0.01 e in the median, and by about 0.3 e at most, in perchlorates, where our DFT code's match a calculation with all the electrons."}, "notes": ["A Bader charge is not an oxidation state: in a salt it's usually smaller, and in an alloy it also counts how the atoms share the space.", "Our own script averages the atoms' charges, and gives any maximum of the density on a bond between two like atoms of a non-metal or metalloid to those atoms.", "The values leave out spin–orbit coupling.", "The remaining notes are on the crystal's structure and ground state.", "In our tests against measurement, r²SCAN bound U₂N₃ too strongly, by 0.12 to 0.15 eV per atom, though it had UN's formation energy right.", "With spin–orbit coupling a gap in r²SCAN is usually too narrow, so it needn't be nearer the real one than the gap without."], "structure": {"cell": {"a": 5.546, "b": 3.397, "c": 6.579, "beta": 106.01}, "sites": [["K", "1a", 0, 0, 0], ["K", "1e", 0.5, 0.5, 0], ["U", "1f", 0, 0.5, 0.5], ["Ti", "1g", 0.5, 0, 0.5], ["N", "2m", 0.2342, 0, 0.6648], ["N", "2n", 0.2753, 0.5, 0.3373]], "relaxed_in": "r²SCAN", "starting_structure": "a calculated one from the Alexandria database"}, "values": {"mean_charges_e": {"K": 0.78, "U": 2.48, "Ti": 2.07, "N": -1.53}, "mean_basin_volumes_Å3": {"K": 17.8, "U": 15.2, "Ti": 8.3, "N": 15.0}}, "ground_state": {"method": "r²SCAN", "program": "our DFT code", "energy_above_hull_meV_per_atom": 28, "magnetic_order": "none"}, "notes_on_the_results": {"notes": ["The remaining notes are on the crystal's structure and ground state.", "At its size, the gap in r²SCAN is typically 20 to 40% too narrow, by our tests, and can be under half the real one."]}, "run_times": {"this_property": ["Our DFT code, r²SCAN single point with Bader charges (8 atoms, 320 k-points): 53 s on 4 vCPUs (Intel Xeon)."]}}